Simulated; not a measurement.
{"formula": "WMn2Pt9", "space_group": "P4/mmm", "property": "magnetocrystalline anisotropy and orbital moments", "method": {"name": "r²SCAN with spin–orbit coupling, in the projected form, by second variation, summed by tetrahedra", "program": "dft", "known_error": "On 20 ferromagnetic metals in our tests, given their measured structures and orders, it had the measured easy direction for 16 and the anisotropy constant within a factor of two for 10, but another order can reverse its sign. r²SCAN has no unique form for spins that can tilt. On 60 random magnets with small cells, in the DFT code but with smearing, older PAW data and coarser k-meshes, the spin–orbit part in its multicollinear form, which we trust less, differed from the projected form's by a median of 21%, and had the other sign for 6. In the projected form, second variation came within 10% of self-consistent runs for 56 of the 58 of those that had both."}, "notes": ["These values belong to the calculated collinear order, which may well not be the real one, and another order would have others.", "With so heavy an element, second variation can be a third off a self-consistent result.", "The anisotropy is for 0 K, and includes the dipolar energy. We haven't tested the orbital moments against measurements.", "An element's sites are numbered as they come in the structure.", "The remaining notes are on the crystal's structure and ground state.", "r²SCAN can give a metal moments that are too large, or that the real one lacks, and can choose the wrong order."], "caution": "The crystal's structure or ground state is in some doubt; see the notes after the results.", "structure": {"cell": {"a": 3.925, "c": 11.781}, "sites": [["W", "1a", 0, 0, 0], ["Mn", "2g", 0, 0, 0.3384], ["Pt", "1c", 0.5, 0.5, 0], ["Pt", "2e", 0, 0.5, 0.5], ["Pt", "2h", 0.5, 0.5, 0.332], ["Pt", "4i", 0, 0.5, 0.1628]], "relaxed_in": "r²SCAN", "starting_structure": "a calculated one from the Alexandria database"}, "values": {"anisotropy_constant_MJ_per_m3": -0.76, "anisotropy_energy_meV_per_magnetic_atom": -0.43, "easy_plane_at_right_angles_to": "c", "direction_is_clear_of_the_k_point_error": true, "orbital_moments_μB": {"spins along c": {"Mn": 0.026, "Pt2": 0.028, "Pt3": 0.019, "Pt4": 0.012}, "spins along [110]": {"Mn": 0.029, "Pt2": 0.03, "Pt3": 0.02, "Pt4": 0.01}}}, "ground_state": {"method": "r²SCAN", "program": "dft", "energy_above_hull_meV_per_atom": 6, "magnetic_order": "antiferromagnetic", "kind_of_order_is_decided_in_this_method": false}, "notes_on_the_results": {"notes": ["In the calculated order, spins are parallel out to 7.85 Å, and opposed in all of the Mn–Mn pairs at 7.97 Å and in none at 8.72 Å. The real crystal's pattern can be another.", "Spin–orbit coupling is added to the collinear state by second variation. In r²SCAN the spin moments within atomic spheres are Mn ±4.17, Pt2 ±0.22, Pt3 ±0.22, Pt4 ±0.10 μB.", "The spins lie in the plane at right angles to c. Along c they cost 0.43 meV per magnetic atom more, so K = −0.76 MJ/m³, to within about 0.10 from the k-points and how they are summed.", "In meV per magnetic atom, the energy along [110] less that along c is made of −0.308 from spin–orbit coupling in second variation with smearing, +0.006 from removing the smearing and −0.131 from the dipolar fields between the atoms (without a sample's shape). Half the change in each element's spin–orbit energy is W −0.197, Mn +0.180, Pt −0.241. That splits what two elements cause together equally between them, and would add up to the first part if second order were exact.", "Orbital moments are means over a site's atoms, projected on orthogonalised (Löwdin) atomic orbitals, in second variation, and positive where parallel to the atom's spin.", "The dipolar part is summed over the spin density of the run without spin–orbit coupling. It leaves out each atom's field on itself, taking an atom to be all the points that lie nearest to it.", "In its projected form, r²SCAN sees the spin density only along the direction that is being tested, so a tilt of the spins away from that direction has no exchange field.", "The finest k-mesh has 2,646 points. The directions' energies are summed on it by tetrahedra, which have no smearing but converge more slowly with the k-mesh. The density, the spin and orbital moments and the elements' shares have a Gaussian smearing of 0.1 eV. The PAW data and the cutoff, of 627 eV, are the defaults of the DFT code.", "The remaining notes are on the crystal's structure and ground state.", "The magnetic order is undecided, since the lowest states are too close to rank with confidence."]}, "run_times": {"this_property": ["r²SCAN single point (24 atoms, 98 k-points, spin-polarised): 69 s on 8 vCPUs (Intel Xeon).", "NumPy and SciPy, dipolar sum over the spin density: 16 s on 8 vCPUs (Intel Xeon).", "r²SCAN single point with force-theorem magnetic anisotropy, continued from the converged state, 3 runs (24 atoms, 98 k-points, spin-polarised): from 4.8 min to 20 min (2,646-point k-mesh for the non-self-consistent bands) on 8 vCPUs (Intel Xeon), summing to 33 min.", "Together these used 4.6 vCPU-hours."]}}